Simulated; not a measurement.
{"formula": "LiRuAs", "space_group": "P4/nmm", "property": "orbital make-up of the electronic states", "method": {"name": "r²SCAN, with Löwdin's projections of the states", "program": "our DFT code", "known_error": "In our tests on 61 crystals, our DFT code and VASP agreed within 0.05 eV on a centre and 1 point on a share nine times in ten, but another choice of orbitals often changes a share by 10 to 60% of itself, and typically moves a centre by 0.1 eV, or by 0.3 for an early metal's d and 0.7 for a metal's p."}, "notes": ["Our DFT code projects the states on free atoms' orbitals, made orthogonal by Löwdin's method, and our own script averages over energy, so counts and shares are approximate.", "A shell's centre is the mean energy of the middle 80% of its filled states, over all its element's atoms, and its marks are the means around their 10% and 90% points. Its count includes its share of the bonds, so a formally empty shell has one too.", "Energies are from the Fermi level, and states are counted down to −12 eV, or −17 for As 4s and As 4p. A shell may have gaps between its marks, so its centre is a mean and needn't be a level. Weight in a distant band can pull a mark far out, and the centre too.", "Densities of states are of both spins, and are converged to about 5%, except beside narrow peaks and in dips. Those at the Fermi level are averaged over about 0.1 eV, so beside a steep edge they take in its tail.", "The rest of the states lies in shells that aren't named, such as most elements' outer s, or in no orbital, as between the atoms. Most metals' empty p shells aren't projected on, so their neighbours' counts and shares take in part of that weight."], "values": {"filled_shells": {"Ru 4d": {"electrons_per_atom": 7.5, "centre_eV": -2.41, "lower_mark_eV": -5.1, "upper_mark_eV": -0.6}, "As 4s": {"electrons_per_atom": 1.6, "centre_eV": -11.68, "lower_mark_eV": -12.2, "upper_mark_eV": -7.5}, "As 4p": {"electrons_per_atom": 3.7, "centre_eV": -3.91, "lower_mark_eV": -5.4, "upper_mark_eV": -1.5}}, "states_at_the_fermi_level_per_eV_per_atom": 0.31, "mean_states_per_eV_per_atom_in_ranges_from_the_fermi_level": {"−1.5 to 0 eV": 0.79, "−0.3 to 0 eV": 0.35, "0 to 0.3 eV": 0.26, "0 to 1.5 eV": 0.27}, "shares_at_the_fermi_level_percent": {"Ru 4d": 78, "As 4p": 16, "the rest": 6}, "states_at_the_fermi_level_per_eV_per_atom_of_its_element": {"Ru 4d": 0.73, "As 4s": 0.003, "As 4p": 0.15}}, "structure": {"origin_choice": 2, "cell": {"a": 4.031, "c": 6.055}, "sites": [["Li", "2c", 0.25, 0.25, 0.3329], ["Ru", "2a", 0.75, 0.25, 0], ["As", "2c", 0.25, 0.25, 0.7742]], "relaxed_in": "r²SCAN", "starting_structure": "a calculated one, made by putting other elements into a structure from the Materials Project or the Crystallography Open Database and relaxing it with the learned potential PET-OMat"}, "ground_state": {"method": "r²SCAN", "program": "our DFT code", "energy_above_hull_meV_per_atom": 0, "magnetic_order": "none"}, "notes_on_the_results": {"notes": ["Within 1.5 eV of the Fermi level the density of states, per eV and atom and averaged over about 0.1 eV, is highest (1.34) at −1.05 eV. It stays above half of that from −1.53 to −0.48 eV, which reaches beyond those 1.5 eV. Within 1.5 eV of the Fermi level it is lowest (0.15) at +0.40 eV."]}, "run_times": {"this_property": ["Our DFT code, r²SCAN single point with density of states (6 atoms, 486 k-points, 2,816-point k-mesh for the density of states): 14 s on 4 vCPUs (AMD EPYC)."]}}